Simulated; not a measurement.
{"formula": "CsKB8O12F2", "space_group": "P321", "property": "electric field gradients and quadrupole couplings", "method": {"name": "r²SCAN", "program": "dft", "known_error": "In our tests on 74 crystals, 83 quadrupole couplings of various elements lay typically 10% from the measured ones, and within 25% four times in five, though small ones can be far off."}, "notes": ["The gradients are for atoms at rest. Vzz is the tensor's principal value of largest size. A coupling is the size of eQVzz/h, for the isotope's tabulated quadrupole moment Q (Stone, IAEA, INDC(NDS)-0833, 2021). A site's number counts its element's sites in the structure's order.", "The remaining notes are on the crystal's structure and ground state.", "The gap in r²SCAN is typically 20 to 30% too narrow, by our tests."], "structure": {"cell": {"a": 6.619, "c": 7.608}, "sites": [["Cs", "1a", 0, 0, 0], ["K", "1b", 0, 0, 0.5], ["B", "2d", "1/3", "2/3", 0.237], ["B", "6g", 0.0976, 0.5964, 0.7024], ["O", "6g", 0.1255, 0.67, 0.2956], ["O", "6g", 0.168, 0.4325, 0.7001], ["F", "2d", "1/3", "2/3", 0.0488]], "relaxed_in": "r²SCAN", "starting_structure": "a calculated one from the Open Quantum Materials Database"}, "values": {"sites": {"Cs": {"Vzz_1e21_V_per_m2": 1.23, "asymmetry": 0.0, "isotope": "133Cs", "quadrupole_coupling_size_MHz": 0.102, "highest_NQR_line_MHz": 0.022}, "K": {"Vzz_1e21_V_per_m2": 1.68, "asymmetry": 0.0, "isotope": "39K", "quadrupole_coupling_size_MHz": 2.45, "highest_NQR_line_MHz": 1.22}, "B1": {"Vzz_1e21_V_per_m2": 0.35, "asymmetry": 0.0, "Vzz_axis": "along c (towards a neighbouring F)", "isotope": "11B", "quadrupole_coupling_size_MHz": 0.346, "highest_NQR_line_MHz": 0.173}, "B2": {"Vzz_1e21_V_per_m2": 2.6, "asymmetry": 0.33, "Vzz_axis": "along c", "isotope": "11B", "quadrupole_coupling_size_MHz": 2.55, "highest_NQR_line_MHz": 1.3}, "O1": {"Vzz_1e21_V_per_m2": 9.11, "asymmetry": 0.48, "isotope": "17O", "quadrupole_coupling_size_MHz": 5.64, "highest_NQR_line_MHz": 1.62}, "O2": {"Vzz_1e21_V_per_m2": 7.97, "asymmetry": 0.41, "isotope": "17O", "quadrupole_coupling_size_MHz": 4.93, "highest_NQR_line_MHz": 1.43}, "F": {"Vzz_1e21_V_per_m2": 14.3, "asymmetry": 0.0}}}, "ground_state": {"method": "r²SCAN", "program": "dft", "energy_above_hull_meV_per_atom": 0, "magnetic_order": "none"}, "notes_on_the_results": {"notes": ["By Löwdin's projections, B1's p orbital along the axis of Vzz holds 0.52 electrons, and the two across it 0.58 each on average; B2's p orbital along the axis of Vzz holds 0.50 electrons, and the two across it 0.61 each on average. These counts move charge from anions to cations, so they compare only between sites with like neighbours, and to about 0.03 electron. In our tests an imbalance of under 0.2 electron followed the gradient poorly."]}, "run_times": {"this_property": ["r²SCAN single point with electric field gradients (24 atoms, 144 k-points): 10 s on 4 vCPUs (AMD EPYC).", "r²SCAN single point (24 atoms, 144 k-points): 16 s on 4 vCPUs (AMD EPYC).", "Together these used 1.7 vCPU-minutes."]}}